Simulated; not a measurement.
{"formula": "CsHSO4", "space_group": "P2_1/c", "property": "band gap", "method": {"name": "HSE06, without phonons or spin–orbit coupling, but for the values that name the coupling", "program": "dft"}, "notes": ["Coordinates of k are in the reciprocal axes of the conventional cell."], "structure": {"cell": {"a": 8.188, "b": 5.8, "c": 11.077, "beta": 119.08}, "sites": [["Cs", "4e", 0.2144, 0.2416, 0.3466], ["H", "4e", 0.4664, 0.5096, 0.7169], ["S", "4e", 0.2556, 0.7336, 0.1022], ["O", "4e", 0.1076, 0.7376, 0.9604], ["O", "4e", 0.1972, 0.746, 0.2068], ["O", "4e", 0.3716, 0.539, 0.6167], ["O", "4e", 0.3871, 0.5402, 0.1291]], "relaxed_in": "r²SCAN", "starting_structure": "a calculated one from the Materials Project"}, "values": {"band_gap_eV": 7.45, "gap_type": "direct", "valence_top_at": "Γ", "conduction_bottom_at": "Γ", "least_direct_gap_eV": 7.45, "band_gap_with_spin_orbit_eV": 7.45}, "ground_state": {"method": "r²SCAN", "program": "dft", "energy_above_hull_meV_per_atom": 0, "band_gap_eV": 6.35, "magnetic_order": "none"}, "notes_on_the_results": {"notes": ["The valence bands are as high at a point near k = (0.13, 0.02, 0.03), to within 0.01 eV.", "Spin–orbit coupling doesn't change the gap in r²SCAN on this structure, and so is taken not to change HSE06's."], "on_the_method": {"known_error": "In our tests on 19 crystals other than halides to which it gave over 6 eV, HSE06 missed the measured gap, mostly an edge of absorption, by 0.65 eV on average, and was usually too narrow."}}, "run_times": {"this_property": ["HSE06 single point with band energies (28 atoms, 12 k-points, bands at 7 k-points): 20 s on 16 vCPUs (AMD EPYC).", "r²SCAN+SOC single point with band energies (28 atoms, 24 k-points, with a search for the band edges over many further k-points): 21 s on 16 vCPUs (AMD EPYC).", "Together these used 11 vCPU-minutes.", "Of these, the runs added for a study of the band edges with spin–orbit coupling (methods run: r²SCAN+SOC) used 5.6 vCPU-minutes.", "A calculation may also rest on runs that weren't added for it."]}}